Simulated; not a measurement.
{"formula": "CsRu2As2", "space_group": "I4/mmm", "property": "electric field gradients and quadrupole couplings", "method": {"name": "r²SCAN", "program": "dft", "known_error": "In our tests on 74 crystals, 83 quadrupole couplings of various elements lay typically 10% from the measured ones, and within 25% four times in five, though small ones can be far off."}, "notes": ["The gradients are for atoms at rest. Vzz is the tensor's principal value of largest size. A coupling is the size of eQVzz/h, for the isotope's tabulated quadrupole moment Q (Stone, IAEA, INDC(NDS)-0833, 2021)."], "caution": "Some of these results are doubtful; see the notes after them.", "values": {"sites": {"Cs": {"Vzz_1e21_V_per_m2": -10.6, "asymmetry": 0.0, "isotope": "133Cs", "quadrupole_coupling_size_MHz": 0.878, "highest_NQR_line_MHz": 0.188}, "Ru": {"Vzz_1e21_V_per_m2": 3.57, "asymmetry": 0.0, "isotope": "101Ru", "quadrupole_coupling_size_MHz": 39.7, "highest_NQR_line_MHz": 11.9}, "As": {"Vzz_1e21_V_per_m2": -5.07, "asymmetry": 0.0, "Vzz_axis": "along c", "isotope": "75As", "quadrupole_coupling_size_MHz": 38.2, "highest_NQR_line_MHz": 19.1}}}, "structure": {"cell": {"a": 4.062, "c": 14.751}, "sites": [["Cs", "2a", 0, 0, 0], ["Ru", "4d", 0, 0.5, 0.25], ["As", "4e", 0, 0, 0.339]], "relaxed_in": "r²SCAN", "starting_structure": "a calculated one from the Materials Project"}, "ground_state": {"method": "r²SCAN", "program": "dft", "energy_above_hull_meV_per_atom": 0, "magnetic_order": "none"}, "notes_on_the_results": {"notes": ["By Löwdin's projections, As's p orbital along the axis of Vzz holds 1.21 electrons, and the two across it 1.11 each on average. These counts move charge from anions to cations, so they compare only between sites with like neighbours, and to about 0.03 electron. In our tests an imbalance of under 0.2 electron followed the gradient poorly.", "At Cs and Ru, a coarser mesh of k-points may change the gradient by up to a quarter, or by 0.04 × 10²¹ V/m² where it is small."]}, "run_times": {"this_property": ["r²SCAN single point with electric field gradients, 2 runs (5 atoms): 17 s (1,728 k-points) and 23 s (3,200 k-points) on 4 vCPUs (AMD EPYC).", "r²SCAN single point (5 atoms, 800 k-points): 12 s on 4 vCPUs (AMD EPYC).", "Together these used 3.5 vCPU-minutes."]}}